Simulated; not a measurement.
{"formula": "ZrAl2", "space_group": "P6_3/mmc", "property": "plasma frequency and Fermi velocity", "method": {"name": "r²SCAN", "program": "The DFT code and BoltzTraP2 26.3.1", "known_error": "In our tests on 28 metals, its plasma frequencies missed the measured ones by 13% in the median and were mostly too high, most of all in the magnets Fe and FeSn, at 1.7 and 2.6 times the measured."}, "caution": "Some of these results are doubtful; see the notes after them.", "values": {"plasma_frequency_eV": null, "rms_fermi_velocity_1e5_m_per_s": null, "resistivity_times_mean_free_path_1e-16_ohm_m2": null}, "structure": {"cell": {"a": 5.282, "c": 8.729}, "sites": [["Zr", "4f", "1/3", "2/3", 0.0646], ["Al", "2a", 0, 0, 0], ["Al", "6h", 0.8292, 0.6584, 0.25]], "relaxed_in": "r²SCAN", "starting_structure": "a calculated one from the Materials Project"}, "ground_state": {"method": "r²SCAN", "program": "dft", "energy_above_hull_meV_per_atom": 0, "magnetic_order": "none"}, "notes_on_the_results": {"notes": ["BoltzTraP2 interpolated the bands from 1320 irreducible k-points. The sums over the Fermi surface are at 300 K, without spin–orbit coupling. The plasma frequency is Drude's, unscreened. All electrons are taken to have one mean free path λ, which isn't calculated. Correlations that make electrons heavier are left out. The figures below failed a check, so they are only a guide, and aren't given as values.", "The plasma frequency is 1.98 eV in the ab plane and 2.31 along c, with a root mean square of 2.09. The root-mean-square velocity is 2.94 × 10⁵ m/s.", "The resistivity times λ is 41.0 × 10⁻¹⁶ Ω m² in the ab plane and 37.1 along c, with a harmonic mean of 39.6.", "These figures fail our check of the slopes at some points, where the interpolated ones are about 7% too shallow.", "The remaining notes are on the crystal's structure and ground state.", "Learned potentials relaxed some other structures of this formula and put them higher, and DFT didn't calculate them, so one may still be lower."]}, "run_times": {"this_property": ["r²SCAN single point with band energies (12 atoms, 320 k-points, bands at 48 k-points): 7 s on 4 vCPUs (AMD EPYC).", "r²SCAN single point with band energies, 8 runs (12 atoms, 320 k-points): from 6 s (bands at 100 k-points) to 22 s (bands at 1,320 k-points) on 16 vCPUs, summing to 87 s.", "BoltzTraP2, band interpolation and Boltzmann transport, 5 runs (12 atoms, 6 bands): from 2 s (48 irreducible k-points) to 15 s (1,320 irreducible k-points) on 4 vCPUs (AMD EPYC), summing to 29 s.", "Together these used 26 vCPU-minutes."]}}